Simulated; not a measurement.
{"formula": "Mg2Pt3Ge", "space_group": "P6_3/mmc", "property": "plasma frequency and Fermi velocity", "method": {"name": "r²SCAN", "program": "The DFT code and BoltzTraP2 26.3.1", "known_error": "In our tests on 28 metals, its plasma frequencies missed the measured ones by 13% in the median and were mostly too high, most of all in the magnets Fe and FeSn, at 1.7 and 2.6 times the measured."}, "notes": ["BoltzTraP2 interpolated the bands from 549 irreducible k-points. The sums over the Fermi surface are at 300 K, without spin–orbit coupling. The plasma frequency is Drude's, unscreened. All electrons are taken to have one mean free path λ, which isn't calculated. Correlations that make electrons heavier are left out."], "values": {"plasma_frequency_eV": 4.14, "rms_fermi_velocity_1e5_m_per_s": 6.05, "resistivity_times_mean_free_path_1e-16_ohm_m2": 18.4, "lowest_plasma_frequency_eV": 3.37, "highest_plasma_frequency_eV": 5.37, "resistivity_times_mean_free_path_along_best_axis_1e-16_ohm_m2": 11.6, "resistivity_times_mean_free_path_along_worst_axis_1e-16_ohm_m2": 25.9}, "structure": {"cell": {"a": 5.422, "c": 7.79}, "sites": [["Mg", "4f", "1/3", "2/3", 0.0643], ["Pt", "6h", 0.8287, 0.6574, 0.25], ["Ge", "2a", 0, 0, 0]], "relaxed_in": "r²SCAN", "starting_structure": "a calculated one from the Alexandria database"}, "ground_state": {"method": "r²SCAN", "program": "dft", "energy_above_hull_meV_per_atom": 36, "magnetic_order": "none"}, "notes_on_the_results": {"notes": ["The plasma frequency is 3.37 eV in the ab plane and 5.37 along c, with a root mean square of 4.14. On their own k-mesh, these sums have 0.30 states per eV and atom at the Fermi level.", "The resistivity times λ is 25.9 × 10⁻¹⁶ Ω m² in the ab plane and 11.6 along c, with a harmonic mean of 18.4."]}, "run_times": {"this_property": ["r²SCAN single point with band energies (12 atoms, 320 k-points, bands at 48 k-points): 17 s on 4 vCPUs (AMD EPYC).", "r²SCAN single point with band energies, 6 runs (12 atoms, 320 k-points): from 8 s (bands at 95 k-points) to 24 s (bands at 320 k-points) on 16 vCPUs (AMD EPYC), summing to 99 s.", "BoltzTraP2, band interpolation and Boltzmann transport, 4 runs (12 atoms, 9 bands): from 6 s (48 irreducible k-points) to 8 s (549 irreducible k-points) on 4 vCPUs (AMD EPYC), summing to 26 s.", "Together these used 29 vCPU-minutes."]}}